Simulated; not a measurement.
{"formula": "Ca3Mn2Cu2Sb4", "space_group": "P-3m1", "property": "band gap", "method": {"name": "HSE06, without phonons or spin–orbit coupling", "program": "dft", "known_error": "In our tests on 44 magnetic insulators of 3d metals, HSE06 missed the measured gap, mostly an edge of absorption, by 0.7 eV on average, and was usually too wide."}, "notes": ["Whether the gap is direct is judged in the zone of the magnetic cell, which is twice as large as the crystal's primitive cell and folds its bands.", "HSE06 can hold up moments and open a false gap in a compound that is really a metal, as many with one d electron or a mixed valence are.", "HSE06 with spin–orbit coupling isn't set up here for magnets.", "Spin–orbit coupling, which is left out, may change this gap.", "The remaining notes are on the crystal's structure and ground state.", "r²SCAN can give a metal moments that are too large, or that the real one lacks, and can choose the wrong order."], "caution": "The crystal's structure or ground state is in some doubt; see the notes after the results.", "values": {"band_gap_eV": 0.4, "gap_type": "indirect", "least_direct_gap_eV": 1.49, "band_gap_with_spin_orbit_eV": null}, "structure": {"cell": {"a": 4.462, "c": 15.733}, "sites": [["Ca", "1a", 0, 0, 0], ["Ca", "2c", 0, 0, 0.2608], ["Mn", "2d", "1/3", "2/3", 0.4448], ["Cu", "2d", "1/3", "2/3", 0.8673], ["Sb", "2d", "1/3", "2/3", 0.1303], ["Sb", "2d", "1/3", "2/3", 0.6176]], "relaxed_in": "r²SCAN", "starting_structure": "a calculated one from the Alexandria database"}, "ground_state": {"method": "r²SCAN", "program": "dft", "energy_above_hull_meV_per_atom": 1, "band_gap_eV": 0.0, "band_gap_with_spin_orbit_eV": 0.0, "magnetic_order": "antiferromagnetic"}, "notes_on_the_results": {"notes": ["The remaining notes are on the crystal's structure and ground state.", "The ground state's bands, in r²SCAN, touch or overlap only slightly, and that functional can close a real gap.", "Spin–orbit coupling takes the ground state's density of states at the Fermi level from 0.03 to 0.08 per eV per atom."]}, "run_times": {"this_property": ["HSE06 single point with band energies (22 atoms, 36 k-points, bands at 3 k-points, spin-polarised): 1.7 min on 32 vCPUs (Intel Xeon).", "HSE06 single point (22 atoms, 36 k-points, spin-polarised): 38 s on 16 vCPUs (AMD EPYC).", "Together these used 65 vCPU-minutes."]}}